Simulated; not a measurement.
{"material": "Ti₃Ir on c-BN(001)", "family": "contacts to nitride semiconductors", "design": {"semiconductor": "c-BN", "face": "(001)", "contact": "Ti3Ir"}, "name": "Ti₃Ir on c-BN(001)", "semiconductor": "c-BN", "semiconductor_face": "(001)", "contact": "Ti3Ir", "contact_structure": "relaxed from COD 1537950", "contact_space_group": "Pm-3n", "spin": "none, so any magnetic order is left out", "terminating_element": null, "segregated_element": null, "method": "Periodic cells of alternating semiconductor and contact, each with two interfaces and its own orientation of the contact, which takes the strain. The learned potential PET-MAD chose each cell's endings and arrangement. Our DFT code then relaxed all but the semiconductor's middle in r²SCAN (PAW, 480 eV). A barrier joins r²SCAN's Fermi level to the bulk's HSE06 band edges through the electrostatic potential in that middle, with spin–orbit coupling in the valence edge. It and the interface energy are means of the cell's two interfaces. The interface energy is against the bulk semiconductor and the strained contact, whose strain energy is the learned potential's, at the chemical potentials given, which are in the middle of any range that is left free, and against the pure element for any added atoms. That with no reservoir has each cell at the potentials that favour it least, of those that the two crystals allow. A relaxation has settled once its forces are under 0.12 eV/Å and the next step promises under 0.03 eV, or once they are under 0.35 eV/Å and two steps have gained under 0.03 eV.", "check_against_measurements": {"summary": "This method failed its comparison with measurements on such contacts. Against published electron barriers of 13 contacts on GaN and AlN, it was 1.16 eV off (root mean square), though studies of n-type and p-type layers differ by more than that among themselves. Within one study, the difference between two contacts was 1.00 eV off, which is worse than the 0.42 eV of predicting none. AlGaN₂, BN, most compounds and interface energies are unchecked. That comparison came before the search was made to favour stoichiometric faces, and a rerun of most of its cases was still worse than predicting none. The calculated gaps of GaN and AlN are 3.15 and 5.61 eV, against a measured 3.43 (Liu et al., MRS Proceedings) and 6.02 (Physical Review B 82, 075208, 2010). So these values are this method's, and aren't known to be a real contact's.", "properties": {}}, "notes": ["with one cell, the barrier is that of the arrangement found, and another search could give a different one", "every interface is clean and at 0 K; the search lets the outer 3 to 4 Å of each crystal mix, which for a reactive metal can take up most or all of the contact, as that may be only 11 Å thick", "the search is short and can miss the lowest arrangement, and the barriers have no image lowering or band bending", "the k-mesh is shifted to leave out the zone's centre, so states at a band's very edge aren't sampled; a negative barrier means that the Fermi level lies in the band, and its size is rough", "VASP supplied the band edges' small steps from the k-mesh to the true extrema, and the spin–orbit shift", "in choosing the cells, any more or less N than a stoichiometric face has was priced at whichever end of the semiconductor's range of chemical potentials favours it least"], "electron_barrier_eV": 3.34, "hole_barrier_eV": 2.44, "hse06_band_gap_eV": 5.78, "interface_energy_J_per_m2": 2.14, "interface_energy_with_no_reservoir_J_per_m2": 2.54, "values_are": "means over the cells", "cells_without_a_result": 0, "barrier_standard_error_eV": 0.27, "barrier_standard_error_is": "from the 0.27 eV by which such a contact's cells usually scatter", "chemical_potentials_against_the_elements_eV": {"B": -1.32, "N": -1.32, "Ti": -0.41, "Ir": -1.24}, "cells": [{"contact_face": "(100)", "contact_strains_percent": [2.3, 2.3], "area_angstrom2": 26.1, "formula": "B34Ir7N35Ti21", "electron_barrier_eV": 3.34, "hole_barrier_eV": 2.44, "interface_energy_J_per_m2": 2.14, "rough_electron_barriers_at_the_semiconductors_upper_and_lower_faces_from_the_field_in_its_middle_eV": [3.24, 3.45], "k_mesh": [6, 6, 1], "largest_force_eV_per_angstrom": 0.276, "relaxation_settled": true, "thickest_mixed_layer_angstrom": 0.0, "contact_atoms": 28, "contact_atoms_over_3.6_angstrom_from_the_semiconductors": 18, "structure_from_the_learned_potential": {"lattice_angstrom": [[5.11, 0.0, 0.0], [0.0, 5.11, 0.0], [2.222, 1.265, 32.488]], "species": ["Ti", "Ir", "Ti", "Ti", "Ti", "B", "B", "N", "N", "N", "N", "B", "B", "B", "B", "N", "N", "N", "N", "B", "B", "B", "B", "N", "N", "N", "N", "B", "B", "B", "B", "N", "N", "N", "N", "B", "B", "B", "B", "N", "N", "N", "N", "B", "B", "B", "B", "N", "N", "N", "N", "B", "B", "B", "B", "N", "N", "N", "N", "B", "B", "B", "B", "N", "N", "N", "N", "B", "B", "B", "B", "N", "N", "N", "Ti", "Ir", "Ti", "Ti", "Ti", "Ir", "Ti", "Ti", "Ir", "Ti", "Ti", "Ti", "Ti", "Ir", "Ti", "Ti", "Ir", "Ti", "Ti", "Ti", "Ti", "Ir", "Ti"], "cartesian_positions_angstrom": [[1.28, 2.552, -9.923], [1.279, 5.107, -8.892], [3.833, 1.258, -8.532], [3.833, 3.847, -8.512], [1.277, 2.55, -7.398], [2.442, 0.003, -7.124], [0.111, 0.003, -7.124], [2.557, 3.86, -6.33], [5.107, 3.86, -6.33], [5.108, 1.252, -6.326], [2.556, 1.251, -6.326], [3.833, 3.813, -5.437], [3.833, 1.297, -5.436], [1.278, 3.843, -5.389], [1.278, 1.268, -5.385], [3.832, 2.555, -4.519], [3.832, 5.109, -4.516], [1.276, 2.555, -4.504], [1.277, 5.109, -4.499], [2.561, 2.556, -3.605], [2.567, 0.0, -3.605], [5.104, 2.556, -3.604], [5.099, 0.0, -3.605], [2.555, 3.832, -2.71], [2.555, 1.278, -2.71], [5.11, 3.832, -2.71], [5.11, 1.278, -2.71], [3.832, 1.278, -1.807], [3.832, 3.832, -1.807], [1.278, 1.278, -1.807], [1.278, 3.832, -1.807], [3.832, 2.555, -0.903], [3.832, 5.11, -0.903], [1.278, 2.555, -0.903], [1.278, 5.11, -0.903], [0.0, 0.0, 0.0], [0.0, 2.555, 0.0], [2.555, 0.0, 0.0], [2.555, 2.555, 0.0], [0.0, 1.278, 0.903], [0.0, 3.832, 0.903], [2.555, 1.278, 0.903], [2.555, 3.832, 0.903], [1.278, 3.832, 1.807], [1.278, 1.278, 1.807], [3.832, 3.832, 1.807], [3.832, 1.278, 1.807], [1.278, 5.11, 2.71], [1.278, 2.555, 2.71], [3.832, 5.11, 2.71], [3.832, 2.555, 2.71], [2.557, 2.554, 3.599], [2.556, 0.002, 3.6], [-0.0, 2.552, 3.608], [-0.0, 0.002, 3.608], [2.558, 3.832, 4.502], [2.555, 1.277, 4.508], [-0.001, 3.832, 4.515], [5.106, 1.277, 4.523], [1.287, 3.831, 5.389], [3.827, 3.831, 5.391], [1.287, 1.276, 5.407], [3.819, 1.277, 5.411], [1.292, 5.105, 6.308], [1.291, 2.556, 6.307], [3.819, 2.559, 6.318], [3.819, 5.104, 6.318], [5.104, 5.091, 7.2], [5.103, 2.57, 7.2], [2.562, 2.658, 7.212], [2.563, 5.002, 7.212], [0.035, 1.276, 8.04], [5.068, 3.83, 8.121], [2.497, 3.83, 8.176], [1.14, 2.56, 9.288], [3.446, 1.276, 9.269], [1.138, 5.1, 9.292], [3.73, 3.829, 9.819], [4.817, 1.276, 11.601], [0.994, 3.827, 11.627], [2.259, 1.278, 11.673], [3.5, 3.831, 12.74], [3.522, 1.269, 14.026], [0.946, 2.557, 14.036], [0.946, 5.097, 14.032], [3.501, 3.82, 15.255], [4.774, 1.264, 16.455], [0.949, 3.82, 16.466], [2.223, 1.266, 16.471], [3.496, 3.819, 17.688], [3.499, 1.262, 18.908], [0.938, 2.545, 18.889], [0.938, 5.092, 18.887], [3.495, 3.816, 20.138], [4.808, 1.259, 21.321], [0.945, 3.814, 21.371], [2.185, 1.261, 21.322]]}, "structure_relaxed_in_r2scan": {"lattice_angstrom": [[5.11, 0.0, 0.0], [0.0, 5.11, 0.0], [2.227, 1.271, 32.522]], "species": ["Ti", "Ir", "Ti", "Ti", "Ti", "B", "B", "N", "N", "N", "N", "B", "B", "B", "B", "N", "N", "N", "N", "B", "B", "B", "B", "N", "N", "N", "N", "B", "B", "B", "B", "N", "N", "N", "N", "B", "B", "B", "B", "N", "N", "N", "N", "B", "B", "B", "B", "N", "N", "N", "N", "B", "B", "B", "B", "N", "N", "N", "N", "B", "B", "B", "B", "N", "N", "N", "N", "B", "B", "B", "B", "N", "N", "N", "Ti", "Ir", "Ti", "Ti", "Ti", "Ir", "Ti", "Ti", "Ir", "Ti", "Ti", "Ti", "Ti", "Ir", "Ti", "Ti", "Ir", "Ti", "Ti", "Ti", "Ti", "Ir", "Ti"], "cartesian_positions_angstrom": [[1.279, 2.552, -10.01], [1.277, 5.106, -8.95], [3.832, 1.246, -8.827], [3.833, 3.854, -8.796], [1.278, 2.548, -7.364], [2.493, 0.004, -7.158], [0.064, 0.004, -7.157], [2.55, 3.866, -6.339], [5.117, 3.866, -6.337], [5.118, 1.244, -6.33], [2.549, 1.244, -6.332], [3.833, 3.811, -5.462], [3.833, 1.297, -5.458], [1.279, 3.863, -5.394], [1.279, 1.249, -5.387], [3.834, 2.555, -4.532], [3.835, 5.106, -4.524], [1.278, 2.558, -4.517], [1.278, 5.109, -4.488], [2.562, 2.555, -3.62], [2.569, -0.0, -3.616], [5.105, 2.555, -3.619], [5.099, -0.0, -3.614], [2.555, 3.832, -2.71], [2.555, 1.278, -2.71], [5.11, 3.832, -2.71], [5.11, 1.278, -2.71], [3.832, 1.278, -1.807], [3.832, 3.832, -1.807], [1.278, 1.278, -1.807], [1.278, 3.832, -1.807], [3.832, 2.555, -0.903], [3.832, 5.11, -0.903], [1.278, 2.555, -0.903], [1.278, 5.11, -0.903], [0.0, 0.0, 0.0], [0.0, 2.555, 0.0], [2.555, 0.0, 0.0], [2.555, 2.555, 0.0], [0.0, 1.278, 0.903], [0.0, 3.832, 0.903], [2.555, 1.278, 0.903], [2.555, 3.832, 0.903], [1.278, 3.832, 1.807], [1.278, 1.278, 1.807], [3.832, 3.832, 1.807], [3.832, 1.278, 1.807], [1.278, 5.11, 2.71], [1.278, 2.555, 2.71], [3.832, 5.11, 2.71], [3.832, 2.555, 2.71], [2.555, 2.55, 3.616], [2.555, 0.002, 3.616], [0.0, 2.549, 3.617], [0.0, 0.002, 3.616], [2.564, 3.831, 4.514], [2.556, 1.276, 4.527], [0.003, 3.832, 4.513], [5.114, 1.275, 4.532], [1.291, 3.831, 5.417], [3.833, 3.832, 5.411], [1.288, 1.277, 5.44], [3.824, 1.277, 5.437], [1.293, 5.106, 6.335], [1.296, 2.557, 6.337], [3.825, 2.57, 6.331], [3.826, 5.094, 6.331], [5.099, 5.096, 7.213], [5.099, 2.568, 7.213], [2.579, 2.613, 7.268], [2.577, 5.051, 7.266], [0.011, 1.278, 8.055], [5.066, 3.832, 8.145], [2.505, 3.833, 8.201], [1.101, 2.549, 9.303], [3.341, 1.277, 9.152], [1.101, 5.116, 9.303], [3.698, 3.832, 9.846], [4.806, 1.28, 11.632], [0.967, 3.831, 11.592], [2.211, 1.279, 11.634], [3.453, 3.836, 12.683], [3.492, 1.268, 13.978], [0.921, 2.54, 14.023], [0.92, 5.108, 14.011], [3.475, 3.813, 15.163], [4.777, 1.26, 16.412], [0.941, 3.817, 16.404], [2.213, 1.26, 16.415], [3.508, 3.816, 17.601], [3.501, 1.261, 18.807], [0.947, 2.535, 18.799], [0.947, 5.094, 18.796], [3.499, 3.814, 20.039], [4.798, 1.258, 21.202], [0.947, 3.815, 21.25], [2.209, 1.259, 21.2]]}}], "notes_on_the_results": {"notes": ["the search could add or remove atoms at the chemical potentials given, as if from a reservoir, and the interface energy includes what that gained; had the two crystals been their only source, with pure elements left over, the same cells would give 2.54 J/m², or less if those elements reacted in turn"]}, "run_times": ["structure search with the learned potential PET-MAD (97 atoms): 724 s on 16 vCPUs (AMD EPYC).", "r²SCAN relaxation in our DFT code (97 atoms): 178 s on 16 vCPUs (AMD EPYC).", "r²SCAN single point in our DFT code (97 atoms): 251 s on 16 vCPUs (AMD EPYC)."]}